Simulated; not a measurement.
{"material": "P6₃/mmc Pt₂B(0001) on Im-3m Mo(111)", "family": "joints between two conductors", "design": {"substrate": "Mo", "film": "Pt2B", "fit": 1}, "method": "One abrupt interface between two stoichiometric slabs in vacuum, at 0 K, with the film strained to the substrate. Indices are on the axes of each space group's standard setting. Each crystal was relaxed beforehand in r²SCAN+rVV10 in VASP. The learned potential PET-MAD ranked its faces and endings, and with D3 chose the arrangement, and but for magnetic metals and some other magnets set the film's thinning and inner displacements and each slab's far face, which DFT holds as they are. r²SCAN+rVV10 in our DFT code (PAW, 480 eV, dipole correction) relaxed up to 6 Å on each side of the interface, and the same atoms of each slab alone, for up to three pairs of endings. The values are those of the pair with the highest work of separation less the cost of its two cuts, which is the potential's less what the bare slabs gain in DFT.", "check_against_measurements": {"summary": "The works were compared with published values for 30 pairs. The 6 pairs of solid elements, whose values rest on estimated surface energies, were 0.27 J/m² off (root mean square), but the 24 of a metal on a carbide, nitride or boride, mostly measured as liquid drops and then raised by 28% (the median by which the solid metals' calculated surface energies exceed their liquids' measured surface tensions), were 1.3 J/m² too high on average, and their differences hardly beat predicting none (1.15 against 1.26 J/m²). The work functions of 41 faces, nearly all of elements, were 0.31 eV off, and 0.11 eV too low on average. Works between other compounds, and the distance, are unchecked. About a fifth of the library was added after this comparison: most of its magnets, ordered alloys and semimetals, every crystal of over 24 atoms, and those with Pr, Nd or a noble gas.", "properties": {"work of separation": {"bar": "missed, with an error in a change of 1.18 J/m², against a bar of 0.45 and 1.44 for predicting no change", "least_change_taken_as_resolved": "1.45 J/m²"}, "contact potential": {"bar": "missed, with an error in a change of 0.41 eV, against a bar of 0.30 and 0.82 for predicting no change", "least_change_taken_as_resolved": "0.45 eV"}}}, "warnings": ["Nothing tests how far the two crystals would react in time, or whether this interface could be grown. Other faces, endings or oxygen contents can give very different values."], "caution": "Some of these results are doubtful; see the notes after them.", "substrate": {"formula": "Mo", "space_group": "Im-3m", "lattice_lengths_A": [3.149, 3.149, 3.149], "face": "(111)", "cells_in_the_ending": 1, "outer_planes_before_relaxing": "Mo, Mo at 0.9 Å, Mo at 1.8 Å, Mo at 2.7 Å", "bare_work_function_eV": 3.99}, "film": {"formula": "Pt2B", "space_group": "P6_3/mmc", "lattice_lengths_A": [2.923, 2.923, 10.326], "face": "(0001)", "cells_in_the_ending": 1, "outer_planes_before_relaxing": "Pt, B at 1.4 Å, Pt at 2.8 Å", "on_the_relaxed_bare_face": "each element's outermost atom lies at a depth of 0.0 Å for Pt and 1.4 Å for B", "note": "The lattice lengths are the unstrained crystal's, and the bare levels the strained film's.", "bare_work_function_eV": 5.43}, "fit": "7 cells of Pt₂B(0001) on 3 of Mo(111), with [5-4-10] along [1-21], in 51.5 Å² and 102 atoms; the film is strained by −0.3% and −0.3% in the plane and +0.5% along its normal", "values": {"work_of_separation_J_per_m2": 4.09, "shortest_distance_across_A": 2.56, "contact_potential_eV": 1.45}, "standard_errors": {}, "definitions": {"work_of_separation_J_per_m2": "The energy to part the interface into two relaxed slabs, with the film still strained.", "shortest_distance_across_A": "The shortest distance between an atom of the substrate and one of the film.", "contact_potential_eV": "The film's work function less the substrate's, on the bare faces that join."}, "search": ["the learned potential PET-MAD, with D3's dispersion, relaxed 32 placings, and has a work of separation of 4.14 J/m² for this one", "Pt₂B ends, before relaxing and in one cell of its face, in Pt, B at 1.4 Å, Pt at 2.8 Å"], "other_endings": [], "bonding": "shortest distance across 2.56 Å (Pt–Mo, the film's atom first); contacts within 1.17 times their covalent radii and 0.7 Å of both atoms' shortest: Pt–Mo 36.9 per nm² at 2.56–3.22 Å", "structure": {"cell_A": [[0.0, 7.713, 0.0], [-6.68, -3.856, 0.0], [0.0, 0.0, 40.32]], "symbols": "Mo Mo Mo Mo Mo Mo Mo Mo Mo Mo Mo Mo Mo Mo Mo Mo Mo Mo Mo Mo Mo Mo Mo Mo Mo Mo Mo Mo Mo Mo Mo Mo Mo Mo Mo Mo Mo Mo Mo Pt B Pt Pt B Pt Pt B Pt Pt B Pt Pt B Pt Pt B Pt Pt B Pt Pt B Pt Pt B Pt Pt B Pt Pt B Pt Pt B Pt Pt B Pt Pt B Pt Pt B Pt Pt B Pt Pt B Pt Pt B Pt Pt B Pt Pt B Pt Pt B Pt", "substrate_atoms": 39, "positions_from_the_learned_potential_A": [[-4.45, -0.01, 7.32], [-2.22, 1.28, 8.04], [-4.45, 2.57, 8.76], [-4.45, -0.0, 9.76], [-2.22, 1.28, 10.65], [-4.45, 2.57, 11.54], [-4.45, 0.0, 12.5], [-2.23, 1.29, 13.43], [-4.46, 2.57, 14.33], [-4.46, 0.01, 15.2], [-2.23, 1.29, 16.17], [-4.36, 2.64, 17.08], [-4.66, 0.13, 17.68], [-6.67, 3.85, 7.32], [-4.45, 5.14, 8.04], [-6.68, -1.29, 8.76], [-6.68, 3.85, 9.76], [-4.45, 5.14, 10.65], [-6.68, -1.29, 11.54], [-6.68, 3.86, 12.5], [-4.45, -2.57, 13.4], [-0.0, 2.58, 14.33], [-0.0, 7.7, 15.21], [-4.45, -2.57, 16.07], [-6.68, -1.4, 17.08], [-0.01, 7.48, 17.68], [-2.22, 3.85, 7.32], [-6.68, 1.28, 8.04], [-2.22, 6.42, 8.76], [-2.22, 3.85, 9.76], [-6.68, 1.28, 10.65], [-2.23, 6.43, 11.54], [-2.23, 3.86, 12.5], [-6.68, 1.29, 13.42], [-2.22, 6.43, 14.33], [-2.22, 3.86, 15.2], [-0.0, 5.15, 16.15], [-2.33, -1.23, 17.07], [-2.01, 3.98, 17.68], [-6.35, -0.35, 33.0], [-5.08, 0.75, 31.65], [-6.36, -0.35, 30.2], [-5.08, 0.76, 27.82], [-6.36, -0.34, 26.42], [-5.08, 0.76, 25.03], [-6.38, -0.33, 22.62], [-5.1, 0.72, 21.27], [-6.43, -0.41, 19.8], [-3.49, 0.2, 33.0], [-2.22, 1.3, 31.65], [-3.49, 0.21, 30.2], [-2.22, 1.31, 27.82], [-3.49, 0.21, 26.42], [-2.22, 1.31, 25.03], [-3.49, 0.2, 22.72], [-2.23, 1.3, 21.34], [-3.51, 0.12, 20.0], [-4.44, -2.55, 33.0], [-3.17, -1.45, 31.65], [-4.45, -2.55, 30.2], [-3.17, -1.44, 27.82], [-4.45, -2.55, 26.42], [-3.17, -1.44, 25.03], [-4.46, -2.55, 22.44], [-3.16, -1.48, 21.29], [-4.45, -2.56, 18.74], [-0.62, 0.75, 33.0], [-6.04, -2.0, 31.65], [-0.63, 0.76, 30.2], [-6.04, -2.0, 27.82], [-0.63, 0.76, 26.42], [-6.04, -2.0, 25.03], [-0.64, 0.76, 22.72], [-6.05, -1.96, 21.29], [-0.57, 0.79, 19.99], [-1.58, 5.71, 33.0], [-0.31, 6.81, 31.65], [-1.59, 5.71, 30.2], [-0.31, 6.82, 27.82], [-1.58, 5.72, 26.42], [-0.31, 6.82, 25.03], [-1.57, 5.71, 22.62], [-0.29, 6.82, 21.27], [-1.61, 5.8, 19.8], [-2.53, 2.96, 33.0], [-1.27, 4.06, 31.65], [-2.54, 2.96, 30.2], [-1.27, 4.07, 27.82], [-2.54, 2.96, 26.42], [-1.27, 4.07, 25.03], [-2.55, 2.95, 22.72], [-1.3, 4.08, 21.27], [-2.61, 2.99, 20.0], [-5.4, 2.41, 33.0], [-4.13, 3.51, 31.65], [-5.4, 2.41, 30.2], [-4.13, 3.51, 27.82], [-5.4, 2.41, 26.42], [-4.13, 3.51, 25.03], [-5.42, 2.38, 22.63], [-4.17, 3.49, 21.29], [-5.33, 2.37, 19.8]], "relaxed_positions_A": [[-4.45, -0.01, 7.32], [-2.22, 1.28, 8.04], [-4.45, 2.57, 8.76], [-4.45, -0.0, 9.76], [-2.22, 1.28, 10.65], [-4.45, 2.57, 11.54], [-4.45, 0.0, 12.5], [-2.23, 1.29, 13.4], [-4.45, 2.58, 14.3], [-4.45, 0.01, 15.19], [-2.22, 1.29, 16.14], [-4.41, 2.64, 17.08], [-4.53, 0.07, 17.67], [-6.67, 3.85, 7.32], [-4.45, 5.14, 8.04], [-6.68, -1.29, 8.76], [-6.68, 3.85, 9.76], [-4.45, 5.14, 10.65], [-6.68, -1.29, 11.54], [-6.68, 3.86, 12.5], [-4.45, -2.57, 13.38], [0.0, 2.56, 14.29], [-0.01, 7.71, 15.19], [-4.45, -2.57, 16.08], [-6.63, -1.35, 17.08], [-0.02, 7.61, 17.67], [-2.22, 3.85, 7.32], [-6.68, 1.28, 8.04], [-2.22, 6.42, 8.76], [-2.22, 3.85, 9.76], [-6.68, 1.28, 10.65], [-2.23, 6.43, 11.54], [-2.23, 3.86, 12.5], [-6.68, 1.29, 13.4], [-2.23, 6.43, 14.29], [-2.22, 3.85, 15.19], [0.01, 5.14, 16.14], [-2.3, -1.29, 17.08], [-2.11, 3.89, 17.67], [-6.38, -0.35, 33.02], [-5.11, 0.75, 31.67], [-6.38, -0.35, 30.21], [-5.11, 0.76, 27.83], [-6.38, -0.34, 26.44], [-5.11, 0.76, 25.04], [-6.41, -0.34, 22.61], [-5.09, 0.7, 21.31], [-6.42, -0.41, 19.77], [-3.51, 0.2, 33.02], [-2.24, 1.3, 31.67], [-3.52, 0.21, 30.21], [-2.25, 1.31, 27.83], [-3.52, 0.21, 26.44], [-2.25, 1.31, 25.04], [-3.48, 0.17, 22.74], [-2.23, 1.3, 21.37], [-3.51, 0.14, 20.02], [-4.47, -2.55, 33.02], [-3.2, -1.45, 31.67], [-4.47, -2.55, 30.21], [-3.2, -1.44, 27.83], [-4.47, -2.55, 26.44], [-3.2, -1.44, 25.04], [-4.46, -2.56, 22.43], [-3.15, -1.5, 21.26], [-4.44, -2.57, 18.79], [-0.65, 0.75, 33.02], [-6.06, -2.0, 31.67], [-0.66, 0.76, 30.21], [-6.06, -1.99, 27.83], [-0.66, 0.76, 26.44], [-6.06, -1.99, 25.04], [-0.63, 0.78, 22.73], [-6.02, -1.96, 21.26], [-0.59, 0.76, 20.02], [-1.6, 5.71, 33.02], [-0.34, 6.81, 31.67], [-1.61, 5.71, 30.21], [-0.34, 6.82, 27.83], [-1.61, 5.72, 26.44], [-0.34, 6.82, 25.04], [-1.56, 5.72, 22.62], [-0.29, 6.83, 21.31], [-1.61, 5.77, 19.78], [-2.56, 2.96, 33.02], [-1.29, 4.06, 31.67], [-2.57, 2.96, 30.21], [-1.29, 4.07, 27.83], [-2.56, 2.96, 26.44], [-1.29, 4.07, 25.04], [-2.59, 2.94, 22.74], [-1.32, 4.07, 21.31], [-2.59, 2.98, 20.02], [-5.42, 2.41, 33.02], [-4.15, 3.51, 31.67], [-5.43, 2.41, 30.21], [-4.15, 3.51, 27.83], [-5.43, 2.41, 26.44], [-4.15, 3.51, 25.04], [-5.41, 2.36, 22.61], [-4.2, 3.5, 21.26], [-5.35, 2.37, 19.77]], "largest_force_eV_per_A": 0.074}, "notes_on_the_results": {"warnings": ["The crystals have begun to react or mix, and the values include that. These atoms have lost at least half of their shortest bonds to their own crystal, and are bonded to the other: 1 Pt of Pt₂B (from B to Mo)."]}, "run_times": ["structure search with the learned potential PET-MAD and D3 (102 atoms): 106 s on 16 vCPUs (AMD EPYC).", "r²SCAN+rVV10 relaxation of a slab in our DFT code, 3 runs (39 to 102 atoms): 116 to 795 s each on 16 vCPUs (Intel Xeon).", "r²SCAN+rVV10 single point of a slab in our DFT code, 3 runs (39 to 102 atoms): 48 to 442 s each on 16 vCPUs (Intel Xeon)."]}